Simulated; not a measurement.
{"formula": "LiSn(NH2)3", "space_group": "P2_1/c", "property": "electric field gradients and quadrupole couplings", "method": {"name": "r²SCAN+rVV10", "program": "dft", "known_error": "In our tests on 74 crystals, 83 quadrupole couplings of various elements lay typically 10% from the measured ones, and within 25% four times in five, though small ones can be far off."}, "notes": ["The gradients are for atoms at rest. Vzz is the tensor's principal value of largest size. A coupling is the size of eQVzz/h, for the isotope's tabulated quadrupole moment Q (Stone, IAEA, INDC(NDS)-0833, 2021). A site's number counts its element's sites in the structure's order.", "Spin–orbit coupling is left out, which can move the gradients at and beside Sn. In our tests it moved some heavy elements' by next to nothing, and Bi's in Bi₂Se₃ by over half.", "Our tests had no ²H, and no ¹⁴N in a molecule. Where water or a CH₃, NH₃ or NH₄ group turns, a measured coupling is an average, and can be far smaller.", "The remaining notes are on the crystal's structure and ground state.", "The gap in r²SCAN+rVV10 is typically 20 to 30% too narrow, by our tests."], "values": {"sites": {"Li": {"Vzz_1e21_V_per_m2": 0.21, "asymmetry": 0.68, "isotope": "7Li", "quadrupole_coupling_size_MHz": 0.199, "highest_NQR_line_MHz": 0.107}, "Sn": {"Vzz_1e21_V_per_m2": -30.0, "asymmetry": 0.09}, "N1": {"Vzz_1e21_V_per_m2": -6.45, "asymmetry": 0.63, "Vzz_axis": "at 77° to the line to its nearest atom, an H", "isotope": "14N", "quadrupole_coupling_size_MHz": 3.19, "highest_NQR_line_MHz": 2.89}, "N2": {"Vzz_1e21_V_per_m2": -6.42, "asymmetry": 0.6, "Vzz_axis": "at 76° to the line to its nearest atom, an H", "isotope": "14N", "quadrupole_coupling_size_MHz": 3.17, "highest_NQR_line_MHz": 2.86}, "N3": {"Vzz_1e21_V_per_m2": -5.89, "asymmetry": 0.73, "Vzz_axis": "at 77° to the line to its nearest atom, an H", "isotope": "14N", "quadrupole_coupling_size_MHz": 2.91, "highest_NQR_line_MHz": 2.71}, "H1": {"Vzz_1e21_V_per_m2": 3.69, "asymmetry": 0.1, "isotope": "2H", "quadrupole_coupling_size_MHz": 0.255, "highest_NQR_line_MHz": 0.198}, "H2": {"Vzz_1e21_V_per_m2": 3.84, "asymmetry": 0.1, "isotope": "2H", "quadrupole_coupling_size_MHz": 0.265, "highest_NQR_line_MHz": 0.206}, "H3": {"Vzz_1e21_V_per_m2": 3.79, "asymmetry": 0.1, "isotope": "2H", "quadrupole_coupling_size_MHz": 0.262, "highest_NQR_line_MHz": 0.203}, "H4": {"Vzz_1e21_V_per_m2": 3.76, "asymmetry": 0.09, "isotope": "2H", "quadrupole_coupling_size_MHz": 0.26, "highest_NQR_line_MHz": 0.201}, "H5": {"Vzz_1e21_V_per_m2": 3.54, "asymmetry": 0.09, "isotope": "2H", "quadrupole_coupling_size_MHz": 0.245, "highest_NQR_line_MHz": 0.189}, "H6": {"Vzz_1e21_V_per_m2": 3.71, "asymmetry": 0.09, "isotope": "2H", "quadrupole_coupling_size_MHz": 0.257, "highest_NQR_line_MHz": 0.199}}}, "structure": {"cell": {"a": 7.978, "b": 7.034, "c": 11.637, "beta": 134.88}, "sites": [["Li", "4e", 0.122, 0.012, 0.4703], ["Sn", "4e", 0.2041, 0.6451, 0.7275], ["N", "4e", 0.1617, 0.2226, 0.9267], ["N", "4e", 0.2511, 0.6978, 0.9307], ["N", "4e", 0.2537, 0.5589, 0.1974], ["H", "4e", 0.1969, 0.6679, 0.4245], ["H", "4e", 0.2078, 0.2171, 0.8647], ["H", "4e", 0.2753, 0.1362, 0.0245], ["H", "4e", 0.2891, 0.0191, 0.7863], ["H", "4e", 0.4072, 0.5486, 0.2256], ["H", "4e", 0.4267, 0.6944, 1.0355]], "relaxed_in": "r²SCAN+rVV10", "starting_structure": "a calculated one from the Materials Project"}, "ground_state": {"method": "r²SCAN+rVV10", "program": "dft", "energy_above_hull_meV_per_atom": 0, "magnetic_order": "none"}, "notes_on_the_results": {"notes": ["By Löwdin's projections, N1's p orbital along the axis of Vzz holds 1.75 electrons, and the two across it 1.36 each on average; N2's p orbital along the axis of Vzz holds 1.74 electrons, and the two across it 1.36 each on average; N3's p orbital along the axis of Vzz holds 1.73 electrons, and the two across it 1.37 each on average. These counts move charge from anions to cations, so they compare only between sites with like neighbours, and to about 0.03 electron. In our tests such counts followed large changes of a gradient, but not always those of about 10%."]}, "run_times": {"this_property": ["r²SCAN+rVV10 single point with electric field gradients (44 atoms, 90 k-points): 13 s on 16 vCPUs (AMD EPYC).", "r²SCAN+rVV10 single point (44 atoms, 90 k-points): 18 s on 16 vCPUs (AMD EPYC).", "Together these used 8.3 vCPU-minutes."]}}